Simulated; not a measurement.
{"formula": "Cs2Lu7CCl18", "space_group": "R-3", "property": "relaxed structure and formation energy", "method": {"name": "r²SCAN+rVV10", "program": "dft", "known_error": "On compounds with a large volume per atom in our tests, it missed measured formation enthalpies by 0.06 eV per atom and volumes by 1.7% on average. Its competing phases and elements may have used any of our builds. Put on one zero, their energies agreed within 0.13 meV per atom in nine of ten, but about one magnetic run in fifty ended in another state."}, "notes": ["A learned potential took the relaxation's first steps, and DFT finished it. No distortion of lower symmetry was looked for, except any that an order of spins or orbitals brings, so the crystal may be unstable against one.", "The hull is built from a list of measured and predicted phases of these elements, in the same method. Most of those were relaxed by a learned potential and then loosely by DFT, which in a few left the potential's cell as it was.", "The states at the Fermi level are averaged over about 0.1 eV.", "A label such as Lu1 counts that element's sites, in the structure's order.", "Our list of phases has no other structure of this formula, so none was compared.", "Without a U, r²SCAN+rVV10 can turn an insulating oxide or halide with moments into a metal.", "r²SCAN+rVV10 can give a metal moments that are too large, or that the real one lacks, and can choose the wrong order."], "caution": "Some of these results are doubtful; see the notes after them.", "structure": {"cell": {"a": 9.684, "c": 26.853}, "sites": [["Cs", "6c", 0, 0, 0.2779], ["Lu", "3a", 0, 0, 0], ["Lu", "18f", 0.055, 0.232, 0.5521], ["C", "3b", 0, 0, 0.5], ["Cl", "18f", 0.0431, 0.2374, 0.9446], ["Cl", "18f", 0.0422, 0.2376, 0.1687], ["Cl", "18f", 0.0548, 0.2378, 0.3883]], "relaxed_in": "r²SCAN+rVV10", "before_relaxation": {"source": "a calculated one from the Materials Project", "space_group": "R-3", "cell": {"a": 9.941, "c": 27.381}, "sites": [["Cs", "6c", 0, 0, 0.2778], ["Lu", "3a", 0, 0, 0], ["Lu", "18f", 0.0567, 0.2289, 0.5515], ["C", "3b", 0, 0, 0.5], ["Cl", "18f", 0.03, 0.2283, 0.9448], ["Cl", "18f", 0.046, 0.2472, 0.1692], ["Cl", "18f", 0.0568, 0.2337, 0.3902]]}}, "values": {"formation_energy_eV_per_atom": -2.464, "energy_above_hull_meV_per_atom": 0, "cohesive_energy_eV_per_atom": 4.78, "band_gap_eV": 0.0, "states_at_fermi_level_per_eV_per_atom": 0.36, "unenhanced_sommerfeld_coefficient_mJ_per_K2_per_mol_of_atoms": 0.85, "density_g_per_cm3": 4.89, "volume_Å3_per_atom": 25.96, "magnetic_order": "ferromagnetic", "kind_of_order_is_decided_in_this_method": false, "net_moment_μB_per_formula_unit": 1.0, "dimensions_of_bonding": 3, "is_polar": false, "nearest_neighbours_Å": {"Lu–C": 2.47, "Lu–Cl": 2.57, "Cs–Cl": 3.62}, "neighbours": {"Cs": "12 Cl at 3.62 to 3.67 Å [CsCl₁₂ anticuboctahedron]", "Lu1": "6 Cl at 2.59 Å [LuCl₆ octahedron]", "Lu2": "1 C at 2.47 Å and 5 Cl at 2.57 to 2.68 Å [LuCCl₅ octahedron, angles 85 to 94°]", "C": "6 Lu at 2.47 Å", "Cl1": "2 Lu at 2.59 and 2.68 Å (132° apart) and 1 Cs at 3.67 Å", "Cl2": "2 Lu at 2.57 and 2.59 Å (84° apart) and 1 Cs at 3.62 Å", "Cl3": "2 Lu at 2.60 and 2.62 Å (85° apart) and 2 Cs at 3.63 and 3.65 Å"}, "shortest_distances_of_other_pairs_Å": {"Lu–Lu": 3.46}, "lowest_mixture_of_other_formulas": [{"formula": "CsLu2Cl7", "space_group": "Pnma", "share_of_atoms": 0.714, "formation_energy_eV_per_atom": -2.619, "structure_is_from": "the Materials Project"}, {"formula": "Lu7C2Cl10", "space_group": "C2/m", "share_of_atoms": 0.226, "formation_energy_eV_per_atom": -2.096, "structure_is_by_analogy": true}, {"formula": "Lu2CCl2", "space_group": "R-3m", "share_of_atoms": 0.059, "formation_energy_eV_per_atom": -1.879, "structure_is_from": "the Materials Project"}], "energy_above_that_mixture_meV_per_atom": -7}, "notes_on_the_results": {"notes": ["Through its 6 Cl, Lu1 shares corners with 6 Lu (Lu–Cl–Lu 132°). Through its 1 C and 5 Cl, Lu2 shares edges with 4 Lu, and corners with 2 Lu (Lu–Cl/C–Lu 132 to 180°). That count leaves out Cs.", "The formation energy is relative to bcc Cs, hcp Lu (ferromagnetic in r²SCAN+rVV10, unlike the real metal; the moments lower that metal by about 25 meV per Lu atom), graphite and Cl₂ molecules.", "The magnetic order is undecided, since a rougher run with opposed spins, which are slight within the atomic spheres, ended near or below parallel spins and wasn't followed up.", "Its Fermi level lies less than 0.1 eV above a gap of about 3.1 eV, with 1 electron between them for every 28 atoms. A functional without exact exchange, or a high symmetry, can spread out a carrier that the real crystal traps."]}, "run_times": {"relaxation_and_ground_state": ["The learned potential PET-MAD, first guess at the structure, which DFT may not use (28 atoms): 14 s on 4 vCPUs (Intel Xeon).", "r²SCAN+rVV10 single point (28 atoms, 16 k-points, spin-polarised): 12 s on 16 vCPUs (AMD EPYC).", "r²SCAN+rVV10 relaxation (28 atoms, 4×4×4 k-mesh, spin-polarised, 6 steps): 50 s on 16 vCPUs (AMD EPYC).", "r²SCAN+rVV10 single point, 12 runs: from 12 s (28 atoms, 50 k-points, light settings) to 2.3 min (28 atoms, 50 k-points, spin-polarised, light settings) on 16 vCPUs (AMD EPYC), summing to 10 min.", "r²SCAN+rVV10 single point with band energies, 2 runs (28 atoms, 5×5×5 k-mesh, spin-polarised): 56 s (bands at 12 k-points) and 96 s (bands at 70 k-points) on 16 vCPUs (AMD EPYC).", "Together these used 3.6 vCPU-hours."]}}